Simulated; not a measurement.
{"material": "amorphous SiO₂/largely crystalline HfO₂ with an oxide layer of 50% Ga and 50% Yb", "family": "dipole layers between amorphous silica and largely crystalline hafnia", "design": {"dopant": "Ga", "codopant": "Yb", "share": 50}, "added_cations_1e14_per_cm2": {"Ga": 3.63, "Yb": 3.63}, "method": "Learned potentials made this structure. NEP89 quenched the two films, and PET-MAD relaxed them, and then, with every mass set to 25 u, melted the middle of the stack at 5000 K, held it at 3200 K for 4.5 ps, cooled it to 1400 K in 9 ps and then to 100 K, and relaxed it. r²SCAN in VASP at 420 eV (PAW, Γ point, dipole correction) then relaxed it for up to 12 steps, towards 0.12 eV/Å. Atoms tagged 0 stayed where the potentials put them, and those tagged 2 moved as one body. A threshold shift is the vacuum step of a blank, which is the same stack with a layer of HfO₂, less this stack's. The learned potential is poor for open 4f shells, so it melted Lu in place of Yb, and only the DFT relaxation tells the two apart. There Yb is trivalent, with its 4f electrons held in the core, so their levels are left out of the gap. Our DFT code has no PAW file of Eu, Gd or Yb with 4f in the core, so VASP calculated these cells. The undoped ones are our DFT code's.", "check_against_measurements": "This method missed its check: for six elements, differences between mean shifts were 0.32 V off, where 0.25 was allowed and predicting no change gives 0.44. That supports a large change's direction, and not its size. The other quantities are unchecked. No measured shift was compared for Ga. No measured shift was compared for Yb.", "limits": "There is no silicon channel, gate metal or fixed charge, and the layer was put at the interface by hand. The potentials have no explicit long-range electrostatics. PET-MAD's energies favour large dipoles more than r²SCAN's do, so it probably exaggerates differences between layers. The slab's free faces can set its gap. The melt's height is fixed by an assumed volume for each oxide, which the added thickness mostly repeats.", "note": "This is one small glass. Its step scatters from glass to glass by 0.6 to 1.2 V, depending on the layer, so only the mean of many is a prediction. A state's shares are of its weight inside VASP's PAW spheres, and another division would give other shares.", "zero_of_the_shifts": "The blank only adds HfO₂ to HfO₂, which should shift nothing, yet its vacuum step lies 0.26 ± 0.05 V from that of the stack with no layer, for an unknown cause. So the zero of these shifts is unsure by about that much, and those from the blank were mostly more negative than the measured ones.", "threshold_shift_of_all_cells_V": {"mean": 0.029, "standard_error": 0.077, "cells": 128, "mean_from_the_stack_with_no_layer": 0.294}, "r2SCAN": {"vacuum_step_hafnia_less_silica_eV": -1.483, "slab_gap_eV": 3.659, "highest_filled_state_shares": {"O": 0.81, "Si": 0.0, "Hf": 0.05, "Ga": 0.0, "Yb": 0.14}, "lowest_empty_state_shares": {"O": 0.31, "Si": 0.02, "Hf": 0.31, "Ga": 0.31, "Yb": 0.05}, "threshold_shift_V": 0.055, "largest_force_left_eV_per_angstrom": 0.074, "dopants": {"Ga": {"effective_coordination_number": 3.96, "oxygen_bond_angstrom": 1.88, "share_of_its_oxygens_on_Si": 0.54, "share_of_its_oxygens_on_Hf": 0.46}, "Yb": {"effective_coordination_number": 5.59, "oxygen_bond_angstrom": 2.222, "share_of_its_oxygens_on_Si": 0.2, "share_of_its_oxygens_on_Hf": 0.85}}, "Si_O_Si_bridges": 42, "oxygens_on_one_Si": 12, "O_O_bonds": 0}, "structure_from_the_learned_potentials": {"cell_angstrom": [10.5, 10.5, 29.0], "elements": "O Si Si Si O O O Si O O O Si Si O Si O Si Si Si O Si O O Si O O O Si Si O O O O O Si O O Si O O Si O O O O Si O O Si O O O O Si O Si O O O Si Si O O Si O O O O O O O O O O O O O O O Hf O O O Hf O O O Hf O O Hf O Hf O O O O Hf O O O Hf O O Hf O O Hf Hf Hf O O O Hf O Hf O O O O O Hf Hf Hf Hf O O O Hf Hf O O Hf O O O Hf Hf Hf O Hf O O O O Ga Yb O Ga O Ga O O O Yb O Yb O Ga O O O Yb O", "tags": "00111100000110111001000110100110001110100111110011010100111110001101111012212111111212121221211121122221122121122121221212122111122212221121222111111111111111111111", "positions_angstrom": [[3.377, 3.662, 5.962], [4.443, 4.417, 6.946], [7.229, 6.686, 9.089], [5.03, 9.332, 12.469], [5.408, 7.8, 12.134], [10.307, 5.885, 11.511], [4.053, 10.207, 8.411], [3.452, 9.07, 7.408], [10.32, 10.194, 5.776], [0.429, 7.787, 7.059], [9.6, 4.135, 7.273], [2.399, 5.976, 13.365], [5.096, 0.14, 9.568], [0.727, 4.237, 5.318], [5.733, 2.79, 15.418], [6.233, 9.98, 13.367], [0.902, 7.095, 11.332], [1.226, 7.245, 8.407], [0.24, 4.218, 8.392], [5.303, 3.03, 13.843], [5.361, 7.169, 6.89], [0.87, 9.965, 8.23], [9.397, 2.346, 5.285], [7.892, 9.444, 9.824], [0.451, 1.384, 10.144], [4.699, 8.564, 6.504], [7.771, 9.439, 11.419], [9.644, 3.925, 5.686], [10.428, 0.563, 8.906], [2.327, 6.446, 11.785], [9.106, 10.358, 9.413], [4.219, 6.012, 6.823], [7.773, 5.666, 7.918], [6.551, 6.678, 5.898], [1.577, 2.066, 11.062], [8.875, 9.172, 13.786], [10.088, 3.911, 9.855], [0.819, 9.331, 6.73], [8.343, 1.064, 12.959], [2.749, 7.837, 8.245], [1.814, 3.294, 6.165], [8.235, 7.939, 9.316], [2.581, 2.888, 10.13], [3.631, 9.649, 13.339], [5.708, 5.393, 12.877], [4.729, 4.145, 12.798], [6.019, 4.172, 6.553], [0.948, 5.666, 8.503], [7.815, 10.055, 12.913], [5.019, 1.755, 9.582], [9.992, 1.498, 7.652], [0.721, 8.351, 12.372], [1.41, 1.772, 5.754], [4.148, 3.095, 9.838], [2.364, 9.515, 6.28], [7.235, 5.285, 6.408], [3.225, 4.547, 13.347], [0.821, 3.202, 12.034], [0.797, 7.766, 9.881], [10.104, 4.236, 11.472], [6.513, 6.572, 12.114], [4.112, 3.984, 8.471], [5.928, 7.349, 8.418], [10.37, 1.303, 6.071], [6.83, 6.102, 10.548], [1.974, 8.474, 18.116], [1.483, 3.366, 7.763], [6.564, 10.096, 9.167], [4.761, 10.058, 11.041], [8.862, 3.908, 12.449], [4.718, 3.7, 11.239], [8.346, 4.826, 5.292], [9.91, 2.684, 15.017], [3.396, 5.302, 21.898], [10.395, 0.052, 21.895], [9.013, 10.492, 16.059], [6.895, 7.83, 21.707], [5.371, 3.667, 19.366], [1.914, 10.296, 16.242], [3.298, 8.022, 19.596], [4.975, 6.61, 20.022], [1.59, 1.756, 19.887], [10.292, 1.719, 17.743], [10.396, 3.828, 23.283], [3.008, 4.075, 18.593], [8.644, 2.535, 23.655], [5.32, 3.996, 16.433], [1.646, 1.165, 22.177], [8.627, 6.766, 16.122], [5.145, 7.787, 23.663], [3.396, 3.827, 23.28], [5.061, 1.357, 15.83], [5.147, 1.164, 22.177], [10.446, 6.927, 17.968], [6.98, 1.219, 17.778], [8.656, 1.444, 20.133], [3.394, 2.576, 21.694], [6.932, 2.334, 19.502], [5.255, 1.242, 20.078], [1.65, 4.975, 23.714], [3.396, 0.049, 21.892], [8.646, 6.42, 22.195], [1.645, 2.534, 23.648], [7.408, 2.625, 15.363], [9.086, 8.584, 16.97], [8.646, 10.231, 23.711], [10.396, 5.304, 21.902], [6.674, 7.687, 19.428], [10.395, 9.084, 23.29], [1.122, 3.641, 14.83], [2.578, 2.391, 15.097], [5.146, 2.534, 23.649], [10.388, 2.58, 21.696], [1.58, 5.476, 18.181], [5.146, 4.974, 23.713], [0.225, 8.078, 19.667], [10.387, 7.831, 21.708], [8.643, 7.788, 23.669], [1.736, 6.588, 20.043], [6.894, 2.578, 21.695], [4.337, 9.445, 16.184], [8.645, 1.168, 22.18], [4.908, 5.108, 18.053], [5.148, 6.416, 22.191], [6.897, 3.827, 23.283], [6.666, 6.101, 18.167], [4.988, 9.058, 19.128], [9.959, 9.509, 18.551], [5.348, 10.395, 17.593], [3.396, 9.083, 23.286], [6.898, 5.303, 21.899], [1.647, 10.23, 23.708], [10.18, 2.648, 19.486], [5.145, 10.23, 23.709], [1.643, 7.788, 23.661], [8.648, 4.976, 23.715], [3.24, 0.554, 15.059], [3.592, 2.391, 19.545], [6.896, 9.082, 23.289], [3.595, 0.93, 18.163], [1.646, 6.417, 22.191], [6.897, 0.05, 21.895], [3.394, 7.828, 21.706], [8.605, 6.968, 19.874], [0.878, 5.49, 13.858], [10.27, 10.056, 14.754], [8.766, 5.53, 18.002], [1.1, 4.705, 16.446], [8.548, 2.65, 13.767], [3.432, 6.528, 17.72], [1.87, 9.816, 12.523], [1.745, 9.345, 20.246], [2.938, 7.033, 14.396], [0.076, 4.538, 19.123], [2.556, 8.151, 16.12], [7.205, 8.868, 17.832], [1.425, 0.129, 18.288], [1.175, 0.262, 13.907], [8.632, 1.694, 16.766], [7.84, 6.837, 12.928], [8.309, 3.451, 18.46], [2.381, 0.852, 11.701], [9.489, 7.008, 14.132], [0.179, 8.385, 15.521]]}, "structure_after_r2SCAN": {"cell_angstrom": [10.5, 10.5, 29.0], "elements": "O Si Si Si O O O Si O O O Si Si O Si O Si Si Si O Si O O Si O O O Si Si O O O O O Si O O Si O O Si O O O O Si O O Si O O O O Si O Si O O O Si Si O O Si O O O O O O O O O O O O O O O Hf O O O Hf O O O Hf O O Hf O Hf O O O O Hf O O O Hf O O Hf O O Hf Hf Hf O O O Hf O Hf O O O O O Hf Hf Hf Hf O O O Hf Hf O O Hf O O O Hf Hf Hf O Hf O O O O Ga Yb O Ga O Ga O O O Yb O Yb O Ga O O O Yb O", "tags": "00111100000110111001000110100110001110100111110011010100111110001101111012212111111212121221211121122221122121122121221212122111122212221121222111111111111111111111", "positions_angstrom": [[3.377, 3.662, 5.962], [4.443, 4.417, 6.946], [7.253, 6.703, 9.063], [5.16, 9.299, 12.431], [5.455, 7.755, 12.098], [10.382, 5.877, 11.546], [4.053, 10.207, 8.411], [3.452, 9.07, 7.408], [10.32, 10.194, 5.776], [0.429, 7.787, 7.059], [9.6, 4.135, 7.273], [2.554, 5.83, 13.241], [5.142, 0.13, 9.527], [0.727, 4.237, 5.318], [5.915, 2.649, 15.307], [6.374, 9.906, 13.337], [1.027, 7.043, 11.3], [1.226, 7.245, 8.407], [0.24, 4.218, 8.392], [5.499, 2.923, 13.736], [5.361, 7.169, 6.89], [0.87, 9.965, 8.23], [9.397, 2.346, 5.285], [7.914, 9.433, 9.755], [0.543, 1.411, 10.083], [4.699, 8.564, 6.504], [7.756, 9.32, 11.341], [9.644, 3.925, 5.686], [10.428, 0.563, 8.906], [2.432, 6.296, 11.656], [9.129, 10.398, 9.491], [4.219, 6.012, 6.823], [7.773, 5.666, 7.918], [6.551, 6.678, 5.898], [1.665, 2.046, 11.027], [9.063, 9.09, 13.608], [10.128, 3.911, 9.87], [0.819, 9.331, 6.73], [8.443, 0.988, 12.772], [2.749, 7.837, 8.245], [1.814, 3.294, 6.165], [8.276, 7.959, 9.184], [2.663, 2.956, 10.186], [3.761, 9.629, 13.304], [5.787, 5.356, 12.859], [4.893, 4.053, 12.733], [6.019, 4.172, 6.553], [0.948, 5.666, 8.503], [7.941, 9.966, 12.815], [5.05, 1.739, 9.514], [9.992, 1.498, 7.652], [0.948, 8.275, 12.367], [1.41, 1.772, 5.754], [4.221, 3.088, 9.816], [2.364, 9.515, 6.28], [7.235, 5.285, 6.408], [3.352, 4.381, 13.235], [0.884, 3.145, 12.039], [0.811, 7.756, 9.885], [10.182, 4.221, 11.479], [6.574, 6.546, 12.094], [4.112, 3.984, 8.471], [5.928, 7.349, 8.418], [10.37, 1.303, 6.071], [6.908, 6.116, 10.526], [2.122, 8.28, 17.942], [1.483, 3.366, 7.763], [6.604, 10.102, 9.082], [4.875, 10.044, 11.014], [8.953, 3.898, 12.468], [4.911, 3.662, 11.167], [8.346, 4.826, 5.292], [10.096, 2.503, 14.885], [3.569, 5.104, 21.681], [10.568, -0.147, 21.678], [9.157, 10.286, 15.918], [7.067, 7.631, 21.491], [5.526, 3.465, 19.192], [2.041, 10.114, 16.08], [3.467, 7.814, 19.397], [5.137, 6.398, 19.818], [1.755, 1.566, 19.697], [10.448, 1.52, 17.588], [10.569, 3.63, 23.067], [3.182, 3.91, 18.435], [8.817, 2.336, 23.438], [5.502, 3.855, 16.31], [1.818, 0.966, 21.961], [8.802, 6.599, 15.939], [5.317, 7.588, 23.447], [3.569, 3.628, 23.064], [5.248, 1.219, 15.718], [5.32, 0.965, 21.961], [10.621, 6.724, 17.777], [7.161, 1.033, 17.625], [8.82, 1.25, 19.941], [3.567, 2.377, 21.478], [7.103, 2.153, 19.327], [5.42, 1.035, 19.85], [1.822, 4.776, 23.498], [3.568, -0.15, 21.675], [8.818, 6.222, 21.978], [1.817, 2.336, 23.432], [7.582, 2.467, 15.263], [9.26, 8.394, 16.807], [8.818, 10.032, 23.495], [10.569, 5.106, 21.686], [6.851, 7.487, 19.236], [10.567, 8.885, 23.074], [1.304, 3.454, 14.622], [2.792, 2.28, 14.988], [5.318, 2.335, 23.433], [10.561, 2.381, 21.48], [1.748, 5.273, 17.978], [5.319, 4.775, 23.497], [0.415, 7.87, 19.464], [10.559, 7.632, 21.492], [8.816, 7.589, 23.453], [1.912, 6.387, 19.846], [7.067, 2.379, 21.478], [4.499, 9.31, 16.099], [8.818, 0.969, 21.964], [5.071, 4.948, 17.928], [5.32, 6.217, 21.975], [7.07, 3.628, 23.066], [6.84, 5.911, 17.991], [5.156, 8.851, 18.955], [10.139, 9.306, 18.376], [5.502, 10.251, 17.499], [3.568, 8.884, 23.07], [7.07, 5.104, 21.683], [1.819, 10.031, 23.492], [10.337, 2.469, 19.312], [5.317, 10.031, 23.493], [1.816, 7.589, 23.445], [8.82, 4.777, 23.499], [3.423, 0.45, 15.018], [3.753, 2.219, 19.346], [7.068, 8.883, 23.073], [3.733, 0.777, 17.951], [1.818, 6.218, 21.975], [7.069, -0.149, 21.678], [3.566, 7.629, 21.49], [8.775, 6.747, 19.685], [1.05, 5.362, 13.766], [10.463, 9.918, 14.632], [8.935, 5.347, 17.822], [1.295, 4.477, 16.263], [8.697, 2.518, 13.671], [3.598, 6.352, 17.549], [2.016, 9.801, 12.45], [1.919, 9.144, 20.06], [3.16, 6.885, 14.234], [0.265, 4.336, 18.912], [2.751, 7.996, 15.956], [7.416, 8.662, 17.703], [1.567, -0.064, 18.129], [1.284, 0.282, 13.792], [8.806, 1.493, 16.594], [7.9, 6.822, 12.897], [8.473, 3.303, 18.373], [2.508, 0.816, 11.58], [9.641, 6.885, 13.961], [0.348, 8.221, 15.352]]}, "run_times": ["melt and quench of 2 cells with the learned potential PET-MAD, 64 runs (164 atoms): 2,583 to 5,877 s each on 4 vCPUs (AMD EPYC, Intel Xeon).", "r²SCAN relaxation in VASP, 128 runs (164 atoms): 961 to 6,635 s each on 16 vCPUs (AMD EPYC, Intel Xeon).", "HSE06 single point in VASP, 4 runs (164 atoms): 1,147 to 1,885 s each on 16 vCPUs (AMD EPYC, Intel Xeon)."]}